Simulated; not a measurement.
{"formula": "Ca2CoIrO6", "space_group": "P-1", "property": "effective masses", "method": {"name": "r²SCAN+U without spin–orbit coupling or phonons, as the bare bands' conductivity masses, averaged over each edge's carriers at 300 K", "program": "The DFT code and BoltzTraP2 26.3.1"}, "notes": ["A carrier's mass is the harmonic mean over directions.", "The distance to the next band is the least at one k-point, among the states within 0.1 eV of the edge.", "Spin–orbit coupling on its heavy atoms can change the masses markedly.", "The moments are held in their order, which a real crystal may have lost at 300 K. Another order, even of nearly the same energy, can halve or double a heavy mass.", "These masses can depend strongly on the U, and with the same U two codes differed by a quarter in one of our tests. Real carriers in such a crystal may hop as small polarons, which are left out.", "The remaining notes are on the crystal's structure and ground state.", "The crystal's structure is within 0.1 Å of space group C2/m.", "With spin–orbit coupling a gap in r²SCAN+U is usually too narrow, so it needn't be nearer the real one than the gap without.", "The magnetic orders were compared without spin–orbit coupling, which is strong on Ir, and can change which is lowest.", "r²SCAN+U can choose the wrong magnetic order, or give one to a crystal that really has none.", "With a U, an order of the d orbitals can distort a crystal far more than it really does."], "caution": "Some of these results are doubtful; see the notes after them.", "values": {"electron_mass_mₑ": 2.2, "electron_masses_by_direction_mₑ": {"at 4° from [111]": 1.5, "at 3° from [1−11]": 2.4, "at 19° from [11−1]": 3.8}, "electron_density_of_states_mass_mₑ": 2.2, "effective_density_of_conduction_states_at_300_K_per_cm3": 8e+19, "distance_to_the_next_conduction_band_of_its_spin_eV": 0.05, "hole_mass_mₑ": 4.0, "hole_masses_by_direction_mₑ": {"at 22° from a": 2.2, "at 22° from [011]": 3.8, "at 2° from [01−1]": 33}, "hole_density_of_states_mass_mₑ": 5.7, "effective_density_of_valence_states_at_300_K_per_cm3": 3.4e+20, "distance_to_the_next_valence_band_of_its_spin_eV": 0.07}, "structure": {"cell": {"a": 5.422, "b": 5.446, "c": 5.488, "alpha": 90.52, "beta": 119.33, "gamma": 119.76}, "sites": [["Ca", "2i", 0.4819, 0.2475, 0.7315], ["Co", "1a", 0, 0, 0], ["Ir", "1g", 0, 0.5, 0.5], ["O", "2i", 0.0086, 0.8002, 0.3152], ["O", "2i", 0.1051, 0.7426, 0.8406], ["O", "2i", 0.4862, 0.6859, 0.6819]], "relaxed_in": "r²SCAN+U (U = 2.3 eV on Co)", "starting_structure": "a calculated one from the Alexandria database"}, "ground_state": {"method": "r²SCAN+U", "program": "dft", "energy_above_hull_meV_per_atom": 33, "magnetic_order": "antiferromagnetic"}, "notes_on_the_results": {"notes": ["The gap of these bands, 0.64 eV, is well under HSE06's, 1.43, but HSE06 can overstate the gaps of such compounds, so either may be the nearer.", "The magnetic cell is twice as large as the crystal's primitive cell. That folds the bands, so the next band can be the same one, brought from another wavevector.", "The remaining notes are on the crystal's structure and ground state.", "The crystal's relaxation began in space group C2/m with 10 atoms in the primitive cell, and didn't keep that symmetry.", "Another structure of this formula, one from the Materials Project in space group P2_1/c, lies 26 meV per atom below the crystal.", "The crystal has moments on Ir, which has no U, and in our tests on such compounds the gap in r²SCAN+U was typically a third of HSE06's."], "on_the_method": {"known_error": "We have no test on magnets or on bands as narrow as its holes', whose masses depend strongly on the functional and the U, and whose real carriers often hop as small polarons."}}, "run_times": {"this_property": ["r²SCAN+U single point with band energies, 5 runs (20 atoms, 180 k-points, spin-polarised): from 32 s (bands at 122 k-points) to 59 s (bands at 320 k-points) on 16 vCPUs (AMD EPYC), summing to 3.9 min.", "BoltzTraP2, band interpolation and Boltzmann transport (20 atoms, 16 bands, 653 irreducible k-points): 17 s on 4 vCPUs (AMD EPYC).", "Together these used 64 vCPU-minutes."]}}